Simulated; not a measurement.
{"formula": "FeNi2Zn", "space_group": "P4/mmm", "property": "band gap", "method": {"name": "HSE06, without phonons or spin–orbit coupling", "program": "dft", "known_error": "In our tests HSE06 closed several narrow gaps, of up to 0.3 eV, and an optical one of 0.75 eV. A zero can also be false where the real crystal has a lower symmetry."}, "notes": ["The remaining notes are on the crystal's structure and ground state.", "r²SCAN puts the magnetic metals Cr, Fe and Co too low in energy beside many of their compounds, so one that has been made can seem unstable, most of all where that element is among its competing phases.", "r²SCAN can give a metal moments that are too large, or that the real one lacks, and can choose the wrong order."], "caution": "The crystal's structure or ground state is in some doubt; see the notes after the results.", "values": {"band_gap_eV": 0.0}, "structure": {"cell": {"a": 2.596, "c": 6.784}, "sites": [["Fe", "1a", 0, 0, 0], ["Ni", "2h", 0.5, 0.5, 0.2468], ["Zn", "1b", 0, 0, 0.5]], "relaxed_in": "r²SCAN", "starting_structure": "a calculated one from the Alexandria database"}, "ground_state": {"method": "r²SCAN", "program": "dft", "energy_above_hull_meV_per_atom": 27, "band_gap_eV": 0.0, "magnetic_order": "ferromagnetic", "kind_of_order_is_decided_in_this_method": false}, "notes_on_the_results": {"notes": ["Neither spin has a gap at the Fermi level in HSE06.", "The remaining notes are on the crystal's structure and ground state.", "The magnetic order is undecided, since the lowest states are too close to rank with confidence."]}, "run_times": {"this_property": ["HSE06 single point with band energies (4 atoms, 432 k-points, bands at 10 k-points, spin-polarised): 27 s on 16 vCPUs (AMD EPYC).", "HSE06 single point (4 atoms, 432 k-points, spin-polarised): 23 s on 16 vCPUs (AMD EPYC).", "Together these used 13 vCPU-minutes."]}}